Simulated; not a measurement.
{"formula": "La3NiRh2InSn2", "space_group": "Amm2", "property": "Bader charges", "method": {"name": "r²SCAN, with Bader's analysis of the density", "program": "our DFT code", "known_error": "In our tests on over 100 crystals, our DFT code's and VASP's mean charges of an element differed by 0.01 e in the median, and by about 0.3 e at most, in perchlorates, where our DFT code's match a calculation with all the electrons."}, "notes": ["A Bader charge is not an oxidation state: in a salt it's usually smaller, and in an alloy it also counts how the atoms share the space.", "Our own script averages the atoms' charges, and gives any maximum of the density on a bond between two like atoms of a non-metal or metalloid to those atoms.", "Electrons between the atoms, as in an electride, count as an atom's unless the density has a maximum there.", "The values leave out spin–orbit coupling."], "structure": {"cell": {"a": 4.174, "b": 12.989, "c": 7.541}, "sites": [["La", "2a", 0, 0, 0], ["La", "4d", 0, 0.2089, 0.3763], ["Ni", "2a", 0, 0, 0.594], ["Rh", "4e", 0.5, 0.1688, 0.0783], ["In", "2b", 0.5, 0, 0.3439], ["Sn", "4e", 0.5, 0.119, 0.7017]], "relaxed_in": "r²SCAN", "starting_structure": "a calculated one from the Open Quantum Materials Database"}, "values": {"mean_charges_e": {"La": 1.39, "Ni": -0.69, "Rh": -1.29, "In": -0.21, "Sn": -0.35}, "mean_basin_volumes_Å3": {"La": 21.8, "Ni": 17.1, "Rh": 24.6, "In": 23.6, "Sn": 24.6}}, "ground_state": {"method": "r²SCAN", "program": "our DFT code", "energy_above_hull_meV_per_atom": 2, "magnetic_order": "none"}, "run_times": {"this_property": ["Our DFT code, r²SCAN single point with Bader charges (9 atoms, 432 k-points): 55 s on 4 vCPUs (AMD EPYC)."]}}